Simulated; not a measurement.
{"formula": "BaGe4O9", "space_group": "P321", "property": "orbital make-up of the electronic states", "method": {"name": "r²SCAN, with Löwdin's projections of the states", "program": "our DFT code", "known_error": "In our tests on 61 crystals, our DFT code and VASP agreed within 0.05 eV on a centre and 1 point on a share nine times in ten, but another choice of orbitals often changes a share by 10 to 60% of itself, and typically moves a centre by 0.1 eV, or by 0.3 for an early metal's d and 0.7 for a metal's p."}, "notes": ["Our DFT code projects the states on free atoms' orbitals, made orthogonal by Löwdin's method, and our own script averages over energy, so counts and shares are approximate.", "A shell's centre is the mean energy of the middle 80% of its filled states, over all its element's atoms, and its marks are the means around their 10% and 90% points. Its count includes its share of the bonds, so a formally empty shell has one too.", "What a shell has below the lowest energy that is counted, as in the 2s bands of N, O and F, is left out, so its count can be short.", "Energies are from the valence-band top, and states are counted down to −12 eV, or −17 for Ba 5p and Ge 4s. A shell may have gaps between its marks, so its centre is a mean and needn't be a level. Weight in a distant band can pull a mark far out, and the centre too.", "The shares of the highest filled and the lowest empty state are means over any states that are degenerate with them. Those within 0.3 eV can differ, since a flatter band nearby can outweigh that state.", "The empty d shell of Ba is projected on for the shares, and not for the counts.", "The d shell of Ba is wide enough to take in part of the neighbours' states, so its weight in the filled states can be too high.", "These states are calculated without spin–orbit coupling, which would split Ba 5p.", "The remaining notes are on the crystal's structure and ground state.", "The gap in r²SCAN is typically 20 to 30% too narrow, by our tests."], "caution": "Some of these results are doubtful; see the notes after them.", "values": {"filled_shells": {"Ba 5p": {"electrons_per_atom": 5.9, "centre_eV": -10.01, "lower_mark_eV": -10.1, "upper_mark_eV": -9.3}, "Ge 4s": {"electrons_per_atom": 0.6, "centre_eV": -7.19, "lower_mark_eV": -8.6, "upper_mark_eV": -4.5}, "Ge 4p": {"electrons_per_atom": 1.0, "centre_eV": -4.02, "lower_mark_eV": -6.2, "upper_mark_eV": -2.1}, "O 2p": {"electrons_per_atom": 5.1, "centre_eV": -2.2, "lower_mark_eV": -5.9, "upper_mark_eV": -0.4}}, "shares_within_0.3_eV_of_the_valence_band_top_percent": {"O 2p": 97, "Ba 5d": 1, "Ge 4p": 1, "the rest": 1}, "shares_within_0.3_eV_of_the_conduction_band_bottom_percent": {"Ge 4s": 32, "O 2p": 15, "Ge 4p": 1, "Ba 5d": 1, "the rest": 51}, "shares_of_the_highest_filled_state_percent": {"O 2p": 98, "Ba 5d": 1, "the rest": 1}, "shares_of_the_lowest_empty_state_percent": {"Ge 4s": 31, "O 2p": 12, "Ba 5d": 1, "the rest": 55}}, "structure": {"cell": {"a": 11.65, "c": 4.755}, "sites": [["Ba", "3e", 0.332, 0, 0], ["Ge", "1a", 0, 0, 0], ["Ge", "2d", "1/3", "2/3", 0.101], ["Ge", "3f", 0.821, 0, 0.5], ["Ge", "6g", 0.1498, 0.6625, 0.5916], ["O", "3f", 0.5179, 0, 0.5], ["O", "6g", 0.0636, 0.1518, 0.2352], ["O", "6g", 0.1115, 0.7868, 0.6916], ["O", "6g", 0.182, 0.5884, 0.8752], ["O", "6g", 0.2502, 0.5137, 0.3256]], "relaxed_in": "r²SCAN", "starting_structure": "a calculated one from the Materials Project"}, "ground_state": {"method": "r²SCAN", "program": "our DFT code", "energy_above_hull_meV_per_atom": 0, "magnetic_order": "none"}, "notes_on_the_results": {"notes": ["The highest energy at which Ba 5p holds most of the states is −9.91 eV, and the next band begins 0.95 eV above that.", "The rest of the states lies in shells that aren't named, such as most elements' outer s, or in no orbital, as between the atoms. At the conduction-band bottom it is so large that the named shells are a poor description. Most metals' empty p shells aren't projected on, so their neighbours' counts and shares take in part of that weight."]}, "run_times": {"this_property": ["Our DFT code, r²SCAN single point with density of states, 2 runs (42 atoms, 54 k-points, 432-point k-mesh for the density of states): 2.1 to 2.5 min each on 16 vCPUs (AMD EPYC).", "Of these, the runs added for the analysis of the shells used 40 vCPU-minutes.", "Of these, the runs added for the analysis of the band edges used 34 vCPU-minutes."]}}